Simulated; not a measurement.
{"formula": "CsBr", "space_group": "Pm-3m", "property": "the electronic and static permittivities, Born charges and optical vibrations at Γ", "method": {"name": "the dielectric response, starting from the crystal as relaxed in RPBE", "program": "our DFT code", "run_in": "RPBE", "as_run": ["Our DFT code calculated the response to a field and the vibrations at Γ by perturbation theory in RPBE, for the relaxed crystal."], "by_quantity": ["birefringence: RPBE, of the electrons alone, at long wavelengths; in size", "refractive index: RPBE, of the electrons alone, at long wavelengths"], "in_general": "Perturbation theory gives the electronic permittivity and, except in most magnets, the Born charges. Where it can't take the ground state's functional, another stands in. Harmonic vibrations give the ions' part. Against measurements, r²SCAN's electronic permittivity was typically 5% off (HSE06's 2%), at worst 31% high or 66% low, and the top frequency 3%. Across 120 crystals, r²SCAN's static permittivity was typically 4% off below 20, and 21% above. Our DFT code gives the electrons' response and force constants. A repeat uses VASP. Our own scripts take slopes where runs give only forces or Berry phases, impose symmetry and sum rules, find the modes, and apply Gonze and Lee's formulas."}, "notes": ["Our DFT code calculated the response to a field and the vibrations at Γ by perturbation theory in RPBE, for the relaxed crystal."], "structure": {"cell": {"a": 4.578}, "sites": [["Cs", "1a", 0, 0, 0], ["Br", "1b", 0.5, 0.5, 0.5]], "relaxed_in": "RPBE", "starting_structure": "a measured one from the Crystallography Open Database"}, "values": {"electronic_permittivity": 2.65, "static_permittivity": 15.8, "refractive_index": 1.629, "birefringence": 0, "lowest_optical_vibration_at_Γ_in_cm⁻¹": 37, "highest_vibration_at_Γ_without_the_longitudinal_shift_in_cm⁻¹": 37, "highest_vibration_at_Γ_with_the_longitudinal_shift_in_cm⁻¹": 89}, "notes_on_the_results": {"notes": ["Electronic permittivity ε∞, with the ions held: 2.65. Well below the gap and above the vibrations, the mean gives a refractive index of 1.629.", "Born charges in e, as means over directions: Cs +1.31, Br −1.31.", "Static permittivity, with the ions free and the cell held: 15.8. The ions' part comes from the vibration at 37 cm⁻¹, whose kinetic energy is 62% Br and 38% Cs.", "Optical vibrations at Γ, without the longitudinal shift, in cm⁻¹: 37* (×3). Those marked * are infrared-active. With the field that a long polar wave brings, the highest frequency in any direction is 89 cm⁻¹."]}, "run_times": {"this_calculation": ["Our DFT code, RPBE DFPT Γ-point phonons, permittivity and Born charges with their ground state (2 atoms, 5×5×5 k-mesh, 6×6×6 k-mesh for the field's response in a reduced basis): 9 s on 4 vCPUs (Intel Xeon)."]}}